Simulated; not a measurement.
{"formula": "MgP4O6Cl10", "space_group": "P-1", "property": "effective masses", "method": {"name": "r²SCAN+rVV10 without spin–orbit coupling or phonons, as the bare bands' conductivity masses, averaged over each edge's carriers at 300 K", "program": "The DFT code and BoltzTraP2 26.3.1"}, "notes": ["A carrier's mass is the harmonic mean over directions.", "The distance to the next band is the least at one k-point, among the states within 0.1 eV of the edge.", "A density-of-states mass gives the effective density of states at 300 K, and can lie under the conductivity mass where a band isn't parabolic.", "Values are capped at 50 mₑ. A heavier mass is only rough, and the interpolation's noise can make it far too light.", "The remaining notes are on the crystal's structure and ground state.", "The gap in r²SCAN+rVV10 is typically 20 to 30% too narrow, by our tests."], "caution": "Some of these results are doubtful; see the notes after them.", "values": {"electron_mass_mₑ": 15, "electron_masses_by_direction_mₑ": {"at 15° from the normal to the ac plane": 9.9, "at 5° from c": 12, "at 15° from a": 47}, "electron_density_of_states_mass_mₑ": 6.2, "effective_density_of_conduction_states_at_300_K_per_cm3": 3.9e+20, "conduction_bottom_at": "Γ", "distance_to_the_next_conduction_band_eV": 0.0, "hole_mass_mₑ": "over 50", "hole_masses_by_direction_mₑ": {"at 17° from the normal to the bc plane": 40, "at 5° from b": "over 50", "normal to the ab plane": "over 50"}, "hole_density_of_states_mass_mₑ": 13, "effective_density_of_valence_states_at_300_K_per_cm3": 1.1e+21, "valence_top_at": "Γ", "distance_to_the_next_valence_band_eV": 0.07}, "structure": {"cell": {"a": 9.792, "b": 10.677, "c": 11.229, "alpha": 110.49, "beta": 94.04, "gamma": 117.8}, "sites": [["Mg", "2i", 0.2421, 0.0161, 0.4456], ["P", "2i", 0.0163, 0.157, 0.4143], ["P", "2i", 0.0943, 0.2921, 0.8238], ["P", "2i", 0.3832, 0.7644, 0.3548], ["P", "2i", 0.4476, 0.1715, 0.2506], ["O", "2i", 0.0206, 0.8387, 0.3016], ["O", "2i", 0.142, 0.9632, 0.586], ["O", "2i", 0.169, 0.1699, 0.4626], ["O", "2i", 0.3072, 0.8549, 0.4085], ["O", "2i", 0.3216, 0.057, 0.2842], ["O", "2i", 0.4571, 0.1913, 0.5729], ["Cl", "2i", 0.0064, 0.87, 0.778], ["Cl", "2i", 0.0463, 0.254, 0.9813], ["Cl", "2i", 0.0453, 0.3711, 0.5106], ["Cl", "2i", 0.1025, 0.4913, 0.8578], ["Cl", "2i", 0.2319, 0.5372, 0.3168], ["Cl", "2i", 0.3174, 0.3408, 0.8357], ["Cl", "2i", 0.3422, 0.8119, 0.7099], ["Cl", "2i", 0.3896, 0.1156, 0.0574], ["Cl", "2i", 0.3889, 0.7478, 0.168], ["Cl", "2i", 0.4949, 0.3891, 0.3408]], "relaxed_in": "r²SCAN+rVV10", "starting_structure": "a measured one from the Crystallography Open Database"}, "ground_state": {"method": "r²SCAN+rVV10", "program": "dft", "energy_above_hull_meV_per_atom": 0, "magnetic_order": "none"}, "notes_on_the_results": {"notes": ["Holes, whose edge lies at Γ: 39.9 mₑ at 17° from the normal to the bc plane, 71 at 5° from b and 3700 normal to the ab plane, with a harmonic mean of 76. Their density-of-states mass, with all bands and valleys, is 12.6 mₑ. At the edge's own wavevector, the next band lies 0.14 eV lower. Among the states within 0.1 eV of the edge, that vertical distance falls to about 0.07 eV."], "on_the_method": {"known_error": "We have no test on bands as narrow as its electrons' and holes', whose masses depend strongly on the functional, and whose real carriers often hop as small polarons."}}, "run_times": {"this_property": ["r²SCAN+rVV10 single point with band energies, 4 runs (42 atoms, 12 k-points): from 26 s (bands at 36 k-points) to 2.1 min (bands at 320 k-points) on 16 vCPUs (AMD EPYC), summing to 5.5 min.", "BoltzTraP2, band interpolation and Boltzmann transport (42 atoms, 14 bands, 112 irreducible k-points): 4 s on 4 vCPUs (AMD EPYC).", "Together these used 88 vCPU-minutes."]}}